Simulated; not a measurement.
{"formula": "Sr3NiAu", "space_group": "C2/m", "property": "plasma frequency and Fermi velocity", "method": {"name": "r²SCAN", "program": "The DFT code and BoltzTraP2 26.3.1", "known_error": "In our tests on 28 metals, its plasma frequencies missed the measured ones by 13% in the median and were mostly too high, most of all in the magnets Fe and FeSn, at 1.7 and 2.6 times the measured."}, "notes": ["BoltzTraP2 interpolated the bands from 1326 irreducible k-points. The sums over the Fermi surface are at 300 K, without spin–orbit coupling. The plasma frequency is Drude's, unscreened. All electrons are taken to have one mean free path λ, which isn't calculated. Correlations that make electrons heavier are left out.", "These are the figures of the magnetic order that is given, and can change much with that order."], "caution": "The crystal's structure or ground state is in some doubt; see the notes after the results.", "values": {"plasma_frequency_eV": 2.48, "rms_fermi_velocity_1e5_m_per_s": 3.22, "resistivity_times_mean_free_path_1e-16_ohm_m2": 29.8, "lowest_plasma_frequency_eV": 2.1, "highest_plasma_frequency_eV": 3.08, "resistivity_times_mean_free_path_along_best_axis_1e-16_ohm_m2": 22.6, "resistivity_times_mean_free_path_along_worst_axis_1e-16_ohm_m2": 43.6, "spin_polarisation_of_current_percent": 8}, "structure": {"cell": {"a": 18.157, "b": 4.144, "c": 9.405, "beta": 100.34}, "sites": [["Sr", "4i", 0.058, 0, 0.3444], ["Sr", "4i", 0.2188, 0, 0.7054], ["Sr", "4i", 0.3945, 0, 0.0422], ["Ni", "4i", 0.235, 0, 0.0305], ["Au", "4i", 0.4258, 0, 0.3906]], "relaxed_in": "r²SCAN", "starting_structure": "a calculated one from the Alexandria database"}, "ground_state": {"method": "r²SCAN", "program": "dft", "energy_above_hull_meV_per_atom": 69, "magnetic_order": "ferromagnetic", "kind_of_order_is_decided_in_this_method": false}, "notes_on_the_results": {"notes": ["The plasma frequency is 3.08 eV at 2° from [10−1], 2.12 along b and 2.10 at 27° from the normal to the ab plane, with a root mean square of 2.48.", "The resistivity times λ is 22.6 × 10⁻¹⁶ Ω m² at 4° from [10−1], 29.9 along b and 43.6 at 29° from the normal to the ab plane, with a harmonic mean of 29.8.", "The mean plasma frequency is 1.82 eV for the majority spin and 1.68 eV for the minority spin, which add in squares. In these sums the two spins have 0.44 and 0.35 states per eV and atom, with root-mean-square velocities of 3.17 and 3.30 × 10⁵ m/s. With one relaxation time, the current's spin polarisation is 8%, in favour of the majority spin.", "The remaining notes are on the crystal's structure and ground state.", "The crystal's relaxation moved far from the starting structure.", "The magnetic order is undecided, since the lowest states are too close to rank with confidence. DFT often gives a metal weak moments that the real one lacks, so this one's may not be real."]}, "run_times": {"this_property": ["r²SCAN single point with band energies, 9 runs (10 atoms, 288 k-points, spin-polarised): from 67 s (bands at 69 k-points) to 2.2 min (bands at 320 k-points) on 16 vCPUs (AMD EPYC), summing to 14 min.", "BoltzTraP2, band interpolation and Boltzmann transport, 4 runs (10 atoms): from 3 s (12 bands, 69 irreducible k-points) to 8 s (13 bands, 1,326 irreducible k-points) on 4 vCPUs (Intel Xeon), summing to 19 s.", "Together these used 3.7 vCPU-hours."]}}